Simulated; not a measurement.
{"formula": "Y4CoBi", "space_group": "P2_1/c", "property": "Bader charges", "method": {"name": "r²SCAN, with Bader's analysis of the density", "program": "our DFT code", "known_error": "In our tests on over 100 crystals, our DFT code's and VASP's mean charges of an element differed by 0.01 e in the median, and by about 0.3 e at most, in perchlorates, where our DFT code's match a calculation with all the electrons."}, "notes": ["Sites are numbered by element in the order of the structure's list, and are given only where an element's atoms differ by 0.05 e or more.", "A Bader charge is not an oxidation state: in a salt it's usually smaller, and in an alloy it also counts how the atoms share the space.", "Our own script averages the atoms' charges, and gives any maximum of the density on a bond between two like atoms of a non-metal or metalloid to those atoms.", "Electrons between the atoms, as in an electride, count as an atom's unless the density has a maximum there.", "The values leave out spin–orbit coupling.", "The remaining notes are on the crystal's structure and ground state.", "r²SCAN puts the magnetic metals Cr, Fe and Co too low in energy beside many of their compounds, so one that has been made can seem unstable, most of all where that element is among its competing phases.", "r²SCAN can give a metal moments that are too large, or that the real one lacks, and can choose the wrong order."], "caution": "The crystal's structure or ground state is in some doubt; see the notes after the results.", "values": {"mean_charges_e": {"Y": 1.21, "Co": -2.78, "Bi": -2.07}, "charges_of_unlike_sites_e": {"Y1": 1.05, "Y2": 1.23, "Y3": 1.13, "Y4": 1.32, "Y5": 1.37, "Y6": 1.12, "Y7": 1.39, "Y8": 1.09, "Co1": -2.84, "Co2": -2.73}, "mean_basin_volumes_Å3": {"Y": 20.7, "Co": 35.9, "Bi": 44.5}}, "structure": {"cell": {"a": 8.17, "b": 19.063, "c": 11.691, "beta": 134.2}, "sites": [["Y", "4e", 0.1392, 0.0664, 0.1172], ["Y", "4e", 0.1452, 0.7174, 0.627], ["Y", "4e", 0.2345, 0.6402, 0.3899], ["Y", "4e", 0.2394, 0.0483, 0.8717], ["Y", "4e", 0.2619, 0.5529, 0.1243], ["Y", "4e", 0.2878, 0.1407, 0.6322], ["Y", "4e", 0.3403, 0.2083, 0.3726], ["Y", "4e", 0.354, 0.562, 0.8673], ["Co", "4e", 0.1564, 0.0639, 0.3729], ["Co", "4e", 0.3979, 0.5418, 0.6314], ["Bi", "4e", 0.1016, 0.6894, 0.8772], ["Bi", "4e", 0.4003, 0.1917, 0.1231]], "relaxed_in": "r²SCAN", "starting_structure": "a calculated one from the Alexandria database"}, "ground_state": {"method": "r²SCAN", "program": "our DFT code", "energy_above_hull_meV_per_atom": 54, "magnetic_order": "ferrimagnetic"}, "notes_on_the_results": {"notes": ["The remaining notes are on the crystal's structure and ground state.", "The crystal's relaxation began in space group Pnma with 24 atoms in the primitive cell, and didn't keep that symmetry.", "Against the structure on which the magnetic orders were first compared, the lowest one's relaxation strains the crystal by up to 2.8% and shifts atoms by up to 0.40 Å."]}, "run_times": {"this_property": ["Our DFT code, r²SCAN single point with Bader charges (48 atoms, 80 k-points, spin-polarised): 28 min on 16 vCPUs (Intel Xeon)."]}}